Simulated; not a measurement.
{"formula": "Zr5CuZn4", "space_group": "P4/mmm", "property": "Bader charges", "method": {"name": "r²SCAN, with Bader's analysis of the density", "program": "our DFT code", "known_error": "In our tests on over 100 crystals, our DFT code's and VASP's mean charges of an element differed by 0.01 e in the median, and by about 0.3 e at most, in perchlorates, where our DFT code's match a calculation with all the electrons."}, "notes": ["Sites are numbered by element in the order of the structure's list, and are given only where an element's atoms differ by 0.05 e or more.", "A Bader charge is not an oxidation state: in a salt it's usually smaller, and in an alloy it also counts how the atoms share the space.", "Our own script averages the atoms' charges, and gives any maximum of the density on a bond between two like atoms of a non-metal or metalloid to those atoms.", "Electrons between the atoms, as in an electride, count as an atom's unless the density has a maximum there."], "values": {"mean_charges_e": {"Zr": 1.12, "Cu": -1.21, "Zn": -1.1}, "charges_of_unlike_sites_e": {"Zr1": 1.11, "Zr2": 1.1, "Zr3": 1.16}, "mean_basin_volumes_Å3": {"Zr": 16.7, "Cu": 19.0, "Zn": 19.7}}, "structure": {"cell": {"a": 3.3, "c": 16.646}, "sites": [["Zr", "1a", 0, 0, 0], ["Zr", "2g", 0, 0, 0.2015], ["Zr", "2g", 0, 0, 0.403], ["Cu", "1d", 0.5, 0.5, 0.5], ["Zn", "2h", 0.5, 0.5, 0.1007], ["Zn", "2h", 0.5, 0.5, 0.3028]], "relaxed_in": "r²SCAN", "starting_structure": "a calculated one from the Alexandria database"}, "ground_state": {"method": "r²SCAN", "program": "our DFT code", "energy_above_hull_meV_per_atom": 21, "magnetic_order": "none"}, "run_times": {"this_property": ["Our DFT code, r²SCAN single point with Bader charges (10 atoms, 484 k-points): 24 s on 4 vCPUs (AMD EPYC)."]}}